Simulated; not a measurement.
{"formula": "U3Pt4", "space_group": "R-3", "property": "magnetic ground state among collinear orders", "method": {"name": "r²SCAN", "program": "dft", "known_error": "On compounds of Ce, Yb and the actinides in our tests, it told rightly whether a magnet has a net moment or is an antiferromagnet in 29 of 41, and gave moments to 30 of 43 that have no magnetic order. Its competing phases and elements may have used any of our builds. Put on one zero, their energies agreed within 0.13 meV per atom in nine of ten, but about one magnetic run in fifty ended in another state."}, "notes": ["The moments are spins alone, and a site's is that within a sphere whose radius is about 0.4 of its atom's shortest bond.", "A label such as Pt3 counts that element's sites, in the structure's order.", "The values with spin–orbit coupling rest on a further run, with no atom moved and the spins started along c. All the others leave it out. A small change in an actinide's spin doesn't show that the coupling matters little.", "The polarisation is averaged over about 0.1 eV.", "A partly filled 5f shell has several states in r²SCAN, and a calculation can end in one that is up to 0.1 eV per atom above the lowest, with another gap and another ranking of the magnetic orders. In our tests, r²SCAN's volumes for metals with moments on uranium ran from 4% too small to 7% too large.", "The moments on uranium are the spins alone, without the orbital moment, which opposes the spin and is usually as large or larger. The real moments on uranium, and their order, may be quite different, and in many such metals they vanish.", "DFT can miss strong correlation in the 5f bands of uranium, so the real states at the Fermi level may be quite different.", "r²SCAN can give a metal moments that are too large, or that the real one lacks, and can choose the wrong order."], "caution": "Some of these results are doubtful; see the notes after them.", "values": {"magnetic_order": "ferromagnetic", "kind_of_order_is_decided_in_this_method": true, "net_moment_μB_per_formula_unit": 7.82, "magnetisation_T": 0.61, "site_moments_μB": {"U": 2.22, "Pt3": -0.07}, "spin_polarisation_at_fermi_level_percent": 48, "with_spin_orbit": {"sizes_of_spin_moments_μB": {"U": 1.98}, "net_spin_moment_μB_per_formula_unit": 6.97}, "without_it_on_the_same_k_points": {"sizes_of_spin_moments_μB": {"U": 2.23}, "net_spin_moment_μB_per_formula_unit": 7.9}, "list_of_orders": [{"order": "parallel spins", "energy_meV_per_magnetic_atom": 0}, {"order": "spins opposed in none of the U–U pairs at 3.46 Å, 2/3 at 3.77 Å and 2/3 at 3.94 Å", "energy_meV_per_magnetic_atom": 12.2}, {"order": "spins opposed in none of the U–U pairs at 3.46 Å, none at 3.77 Å and all at 3.94 Å", "energy_meV_per_magnetic_atom": 21}, {"order": "spins opposed in 2/3 of the U–U pairs at 3.46 Å, none at 3.77 Å and 2/3 at 3.94 Å", "energy_meV_per_magnetic_atom": 29}, {"order": "spins opposed in all of the U–U pairs at 3.46 Å, all at 3.77 Å and half at 3.94 Å", "energy_meV_per_magnetic_atom": 31}]}, "structure": {"cell": {"a": 13.442, "c": 5.692}, "sites": [["U", "18f", 0.0439, 0.2115, 0.2399], ["Pt", "3a", 0, 0, 0], ["Pt", "3b", 0, 0, 0.5], ["Pt", "18f", 0.0542, 0.2735, 0.7225]], "relaxed_in": "r²SCAN", "starting_structure": "a calculated one from the Open Quantum Materials Database"}, "ground_state": {"method": "r²SCAN", "program": "dft", "energy_above_hull_meV_per_atom": 18}, "notes_on_the_results": {"notes": ["By their coarse meshes of k-points, the list's energies can be several meV off.", "This is the lowest state found from ten collinear starts. The list's distances and energies, per U, are from rougher runs with fewer k-points, on the structure relaxed from parallel spins. With the two compared states relaxed and with the full k-points, the best other state lies 11.6 meV per U higher. The list leaves out further states, from +32 up."]}}